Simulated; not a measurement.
{"formula": "In2GaAlSe6", "space_group": "C2/c", "property": "spin–orbit splittings at the band edges", "method": {"name": "r²SCAN with spin–orbit coupling", "program": "dft", "known_error": "In our tests on 11 semiconductors with no atom heavier than tellurium, r²SCAN's split-off energies were typically 5% under the measured ones (in Carrier and Wei, arXiv:cond-mat/0403409), while its gaps are usually too narrow, and its spin splittings have had only one test against measurement (Sakano et al., arXiv:1205.3005)."}, "notes": ["The bands, and so the gap, were made self-consistent with spin–orbit coupling, with no atom moved.", "The crystal has an inversion, which with time reversal keeps every level twofold, so no band's spins are split."], "caution": "The crystal's structure or ground state is in some doubt; see the notes after the results.", "structure": {"cell": {"a": 11.986, "b": 16.349, "c": 6.067, "beta": 119.88}, "sites": [["In", "8f", 0.1252, 0.0845, 0.0774], ["Ga", "4e", 0, 0.3214, 0.25], ["Al", "4e", 0, 0.6724, 0.25], ["Se", "8f", 0.113, 0.4143, 0.6071], ["Se", "8f", 0.1325, 0.0794, 0.6367], ["Se", "8f", 0.1386, 0.2523, 0.1305]], "relaxed_in": "r²SCAN+rVV10", "starting_structure": "a calculated one from the Alexandria database"}, "values": {"r²SCAN_gap_without_the_coupling_eV": 1.05, "r²SCAN_gap_with_the_coupling_eV": 1.04, "valence_top_at": "Γ", "conduction_bottom_at": "Γ", "valence_spin_splitting_meV": 0, "valence_spin_splitting_coefficient_α_eV_Å": 0, "conduction_spin_splitting_meV": 0, "conduction_spin_splitting_coefficient_α_eV_Å": 0}, "ground_state": {"method": "r²SCAN+rVV10", "program": "dft", "energy_above_hull_meV_per_atom": 51, "magnetic_order": "none"}, "notes_on_the_results": {"notes": ["Without the coupling, neither edge is a threefold level that lies clear of the other bands, so no split-off energy is given.", "The remaining notes are on the crystal's structure and ground state.", "At its size, the gap in r²SCAN+rVV10 is typically 20 to 40% too narrow, by our tests, and can be under half the real one."]}, "run_times": {"this_property": ["r²SCAN single point (20 atoms, 24 k-points): 20 s on 4 vCPUs (Intel Xeon).", "r²SCAN single point (20 atoms, 72 k-points): 15 s on 16 vCPUs (AMD EPYC).", "r²SCAN single point with band energies (20 atoms, 24 k-points, bands at 54 k-points): 17 s on 16 vCPUs (AMD EPYC).", "r²SCAN single point with band energies (20 atoms, 24 k-points, bands at 5 k-points): 25 s on 4 vCPUs (AMD EPYC).", "r²SCAN+SOC single point with band energies (20 atoms, 24 k-points, with a search for the band edges over many further k-points): 42 s on 16 vCPUs (AMD EPYC).", "Together these used 23 vCPU-minutes."]}}